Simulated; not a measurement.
{"fragment": "SiCl2I2", "formula": "SiCl2I2", "face": "NbSi₂(10-12)", "about": "Part of a network of reactions for the thermal atomic layer deposition of NbSi2 on itself. The slab was cut from the crystal at rev-vdW-DF2's lattice (a = 4.810, c = 6.607 Å), and is 7.6 Å thick, with its lowest 52% of atoms held and Si outermost. In rev-vdW-DF2 it had the lowest surface energy, by only 1 to 3%, of 24 endings of 6 low-index faces that aren't polar, each in its smallest cell, at chemical potentials midway between those of the film's equilibria with its two neighbouring solids. In rev-vdW-DF2's tests of this slab with Cl, CO and an adatom, a finer k-mesh than the energies' moved an energy of adsorption by up to 0.006 eV (0.5%), a wider cell (where the site was the same) by 0.01 eV (1.0%), and more held layers by 0.03 eV (2.5%), where the percentages are of those energies' mean size.", "method": "Plane-wave PAW DFT. rev-vdW-DF2 made the structures and vibrations, from starts that learned potentials proposed, and r²SCAN+rVV10, optB88-vdW and RPBE are single points on those structures. optB88-vdW is close kin to rev-vdW-DF2, so their agreement shows little, and RPBE has no dispersion, so it binds large fragments too weakly. A star marks what is adsorbed. Each fragment is alone in its cell on a clean face, where a film that grows is crowded and rough. Energies are electronic, with no zero-point energy unless they say so. The slab is Nb27Si60, with its lowest 45 atoms held, in a cell of 1.53 nm² by 27.5 Å, with a dipole correction. Its k-mesh is 2×2 shifted for structures and 3×3 shifted for energies, which are extrapolated from a Gaussian smearing of 0.2 eV. Each energy had a search for lower electronic states. rev-vdW-DF2's also tested for a magnet, and the other methods have spin only where it found one. Free molecules and solids were relaxed in rev-vdW-DF2 too, in cells and meshes of their own, and each method has one cutoff for them and the slab. Atoms count as bonded within 1.22 times the sum of their covalent radii plus 0.1 Å, and hollows of different stacking aren't told apart. Wavenumbers are with the slab held still, so by the reduced mass the stretch of a bond to one of its atoms is too low, by up to about half where that atom is much the lighter.", "search": "The learned potential PET-MAD relaxed 112 starts, which were made by bringing the free molecule down onto the face, so a form that lies behind a barrier isn't among them. It then tried 96 changes to the lowest. Another learned potential relaxed 144 more starts. DFT relaxed 5 of the proposed structures.", "known_errors": ["Against 9 binding energies of H, O and small molecules on Ru, Rh and Ir, derived from measurements, the mean absolute error was 0.33 eV (29% of the mean size) in rev-vdW-DF2, 0.49 (43%) in r²SCAN+rVV10, 0.33 (29%) in optB88-vdW and 0.29 (25%) in RPBE. In rev-vdW-DF2, all of them were too strong. RPBE's error is mostly that of NH₃ and two alkanes, which it binds too weakly or not at all. In rev-vdW-DF2, 7 differences between them of over 0.2 eV (0.61 on average) were 25% off, and 100% had the right sign. So rev-vdW-DF2 missed our pass mark (0.2 eV and 25%, with differences under 50% off and 85% right in sign). Trends between faces are barely tested. No measured case had a halogen, a precursor or a large ligand, or was on Mo or a compound.", "A random 75 early fragments were searched again, about three times as hard and from another seed. In rev-vdW-DF2 that found a state over 0.1 eV lower (3% of a mean formation energy) in 6 of them, by at most 0.8 eV. The larger ones among them had had about 50 to 65 starts on PET-MAD, where later ones have 112."], "first_starts_that_became_something_else_on_PET-MAD": {"SiCl2I* + I*": 1}, "adsorption_energy_eV": {"reaction": "SiCl2I2(g) → SiCl2I2*", "rev-vdW-DF2": -0.69, "r²SCAN+rVV10": -0.69, "optB88-vdW": -0.75, "RPBE": 0.33, "range": "1.08 eV, 176% of their mean size (0.06 eV without RPBE)", "signs": "differ, but only by RPBE's"}, "formation_energy_eV": {"reaction": "2 HCl(g) + SiH4(g) + 2 HI(g) → SiCl2I2* + 4 H2(g)", "rev-vdW-DF2": -3.56, "r²SCAN+rVV10": -3.67, "optB88-vdW": -3.7, "RPBE": -2.17, "range": "1.53 eV, 47% of their mean size (0.14 eV without RPBE)", "signs": "agree"}, "desorption": {"about": "Whole, by detailed balance with an ideal gas, assuming that every collision sticks with no barrier, on 15 sites a nm². It may react sooner. The adsorbate's atoms vibrate harmonically on a rigid slab, with imaginary modes and those under 50 cm⁻¹ raised to that, which understates the entropy of what is loosely bound.", "°C": [200, 300, 400], "rev-vdW-DF2_zero_point_change_on_adsorbing_eV": 0.01, "free_energy_of_adsorption_at_10_Pa_eV": {"rev-vdW-DF2": [0.65, 0.91, 1.17], "r²SCAN+rVV10": [0.65, 0.92, 1.18], "optB88-vdW": [0.59, 0.85, 1.11]}, "log10_rate_constant_per_s": {"rev-vdW-DF2": [10.5, 11.6, 12.3], "r²SCAN+rVV10": [10.6, 11.7, 12.4], "optB88-vdW": [9.9, 11.1, 11.9], "range": [0.7, 0.6, 0.5]}, "unbound_at_this_structure_or_too_weakly_bound_for_a_rate_in": ["RPBE"]}, "in_rev-vdW-DF2": {"bonded": "I to 1 Nb", "bonds_to_the_slab_Å": {"I4–Nb(s)": [3.04]}, "own_bonds_Å": {"Cl1–Si2": 2.05, "Si2–Cl3": 2.05, "Si2–I4": 2.52, "Si2–I5": 2.45}, "bader_charge_e": -0.01, "bader_charges_e": {"Cl1": -0.71, "Si2": 2.12, "Cl3": -0.73, "I4": -0.31, "I5": -0.39}, "work_function_eV": {"clean": 4.98, "with_it": 4.54}, "d_band_centre_of_the_bonded_atoms_when_clean_eV": 0.64, "largest_move_of_a_slab_atom_Å": 0.11, "wavenumbers_cm-1": "12 18 28 30 42 61 75 101 122 135 143 232 372 505 565", "poses_and_their_eV_above_it_on_the_structures_mesh": [["I to 1 Nb", 0.0], ["I to 1 Nb", 0.03], ["I to 1 Nb", 0.08]], "structure_Å": "Cl1 0.00 0.00 5.55; Si2 0.32 -0.33 3.55; Cl3 -1.01 -1.73 2.85; I4 -0.03 1.84 2.33; I5 2.61 -1.13 3.17; Nb(s) -0.05 1.26 -0.65"}, "run_times": ["a search for a fragment's poses with the learned potential PET-MAD (92 atoms): 782 s on 16 vCPUs (AMD EPYC).", "relaxations with a learned potential, and not DFT (92 atoms): 17 s on one shared H100.", "rev-vdW-DF2 relaxation of a slab, 6 runs (87 to 92 atoms): 33 to 254 s each on 16 vCPUs (AMD EPYC).", "rev-vdW-DF2 single point on a slab, with a search for lower electronic states, 3 runs (87 to 92 atoms): 26 to 355 s each on 16 vCPUs (AMD EPYC).", "r²SCAN+rVV10 single point on a slab, with a search for lower electronic states, 2 runs (87 to 92 atoms): 123 to 167 s each on 16 vCPUs (AMD EPYC).", "optB88-vdW single point on a slab, with a search for lower electronic states, 2 runs (87 to 92 atoms): 63 to 86 s each on 16 vCPUs (AMD EPYC).", "RPBE single point on a slab, with a search for lower electronic states, 2 runs (87 to 92 atoms): 49 to 63 s each on 16 vCPUs (AMD EPYC).", "rev-vdW-DF2 force constants of an adsorbate by finite differences in the DFT code (92 atoms): 486 s on 16 vCPUs (AMD EPYC)."]}